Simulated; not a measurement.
{"formula": "Mg5NiAg", "space_group": "P4/mmm", "property": "Bader charges", "method": {"name": "r²SCAN, with Bader's analysis of the density", "program": "our DFT code", "known_error": "In our tests on over 100 crystals, our DFT code's and VASP's mean charges of an element differed by 0.01 e in the median, and by about 0.3 e at most, in perchlorates, where our DFT code's match a calculation with all the electrons."}, "notes": ["A Bader charge is not an oxidation state: in a salt it's usually smaller, and in an alloy it also counts how the atoms share the space.", "Our own script averages the atoms' charges, and gives any maximum of the density on a bond between two like atoms of a non-metal or metalloid to those atoms.", "Electrons between the atoms, as in an electride, count as an atom's unless the density has a maximum there."], "structure": {"cell": {"a": 4.388, "c": 7.008}, "sites": [["Mg", "1a", 0, 0, 0], ["Mg", "4i", 0, 0.5, 0.2936], ["Ni", "1b", 0, 0, 0.5], ["Ag", "1c", 0.5, 0.5, 0]], "relaxed_in": "r²SCAN", "starting_structure": "a calculated one from the Alexandria database"}, "values": {"mean_charges_e": {"Mg": 1.39, "Ni": -4.13, "Ag": -2.84}, "mean_basin_volumes_Å3": {"Mg": 8.1, "Ni": 49.5, "Ag": 44.9}}, "ground_state": {"method": "r²SCAN", "program": "our DFT code", "energy_above_hull_meV_per_atom": 84, "magnetic_order": "none"}, "run_times": {"this_property": ["Our DFT code, r²SCAN single point with Bader charges (7 atoms, 640 k-points): 16 s on 4 vCPUs (AMD EPYC)."]}}